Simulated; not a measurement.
{"formula": "ZnIn2Te4", "space_group": "I-4", "property": "the band gap in LAK, TASK, mTASK or HLE17, semilocal stand-ins for a hybrid", "method": {"name": "a meta-GGA made for gaps, starting from the crystal as relaxed in r²SCAN+rVV10", "program": "VASP 6.6.1", "settings": {"functional": "LAK"}, "run_in": "LAK", "in_general": "Each meta-GGA is self-consistent on the ground state's structure and magnetic order, without spin–orbit coupling. Against measured gaps, our mean signed errors for s–p semiconductors and for insulators over 4.5 eV were: TASK +0.1 and −0.5 eV, mTASK +0.4 and +0.5, LAK −0.2 and −2.4, HLE17 −0.3 and −1.7, and r²SCAN −0.6 and −2.5. All were low for oxides with empty d shells, and TASK averaged −0.7 in oxides and fluorides. VASP gives the levels, and our own scripts find the band edges. Any check in GPAW calls Libxc through a wrapper of our own for LAK and HLE17, and makes some of its PAW files afresh."}, "values": {"band_gap_in_LAK_in_eV": 1.61, "excess_of_the_least_direct_gap_over_the_band_gap_in_LAK_in_eV": 0}, "structure": {"cell": {"a": 6.157, "c": 12.335}, "sites": [["Zn", "2a", 0, 0, 0], ["In", "2b", 0, 0, 0.5], ["In", "2c", 0, 0.5, 0.25], ["Te", "8g", 0.2134, 0.2648, 0.8676]], "relaxed_in": "r²SCAN+rVV10", "starting_structure": "a calculated one from the Materials Project"}, "notes_on_the_results": {"notes": ["Band gap in LAK, by VASP, on the structure that r²SCAN+rVV10 gave: 1.61 eV, direct, at Γ.", "Band gap in r²SCAN+rVV10 itself, by our DFT code in the ground state: 1.37 eV, direct, at Γ."]}, "run_times": {"this_calculation": ["VASP, LAK ground state and band-edge search (7 atoms, 36 k-points): 3.0 min on 16 vCPUs (Intel Xeon)."]}}